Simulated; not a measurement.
{"formula": "Ta2W", "space_group": "I4/mmm", "property": "plasma frequency and Fermi velocity", "method": {"name": "r²SCAN", "program": "The DFT code and BoltzTraP2 26.3.1", "known_error": "In our tests on 28 metals, its plasma frequencies missed the measured ones by 13% in the median and were mostly too high, most of all in the magnets Fe and FeSn, at 1.7 and 2.6 times the measured."}, "notes": ["BoltzTraP2 interpolated the bands from 840 irreducible k-points. The sums over the Fermi surface are at 300 K, without spin–orbit coupling. The plasma frequency is Drude's, unscreened. All electrons are taken to have one mean free path λ, which isn't calculated. Correlations that make electrons heavier are left out."], "values": {"plasma_frequency_eV": 6.96, "rms_fermi_velocity_1e5_m_per_s": 5.96, "resistivity_times_mean_free_path_1e-16_ohm_m2": 6.43, "lowest_plasma_frequency_eV": 5.74, "highest_plasma_frequency_eV": 7.5, "resistivity_times_mean_free_path_along_best_axis_1e-16_ohm_m2": 5.48, "resistivity_times_mean_free_path_along_worst_axis_1e-16_ohm_m2": 9.8}, "structure": {"cell": {"a": 3.243, "c": 9.828}, "sites": [["Ta", "4e", 0, 0, 0.3396], ["W", "2a", 0, 0, 0]], "relaxed_in": "r²SCAN", "starting_structure": "a calculated one from the Alexandria database"}, "ground_state": {"method": "r²SCAN", "program": "dft", "energy_above_hull_meV_per_atom": 0, "magnetic_order": "none"}, "notes_on_the_results": {"notes": ["The plasma frequency is 7.50 eV in the ab plane and 5.74 along c, with a root mean square of 6.96.", "The resistivity times λ is 5.48 × 10⁻¹⁶ Ω m² in the ab plane and 9.80 along c, with a harmonic mean of 6.43."]}, "run_times": {"this_property": ["r²SCAN single point with band energies, 5 runs (3 atoms, 864 k-points): from 6 s (bands at 320 k-points) to 10 s (bands at 840 k-points) on 4 vCPUs (AMD EPYC), summing to 39 s.", "BoltzTraP2, band interpolation and Boltzmann transport, 3 runs (3 atoms, 5 bands): from 15 s (338 irreducible k-points) to 18 s (840 irreducible k-points) on 4 vCPUs (AMD EPYC), summing to 51 s.", "Together these used 6.0 vCPU-minutes."]}}